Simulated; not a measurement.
{"formula": "Mg2Ag3Au2", "space_group": "C2/m", "property": "optical response and colour of a metal", "method": {"name": "r²SCAN", "program": "dft", "known_error": "In our tests on 21 metals, its reflectance near 633 nm missed the measured one by 4 percentage points in the median, but by 19 to 28 in copper, TiN and AuAl₂, and in an earlier test by 38 in VN."}, "notes": ["The spectrum is that of independent particles, without local fields or spin–orbit coupling. The free electrons' damping isn't calculated, but taken as 0.1 eV. The transitions between bands are smeared by 0.1 eV, and their lifetimes, which would smooth peaks and dips, are left out.", "A reflectance is a flat surface's at normal incidence, and the colour is that of its mirror reflection in daylight. They and ε are means over polarisations. The film is free-standing and has that mean ε, and the sunlight is AM1.5G. The sphere is far smaller than the wavelength, and a value for a range is a mean over photon energy.", "r²SCAN puts the filled d bands of Ag and Au too high, so any transitions from them begin too low, in a true metal by some tenths of an eV.", "The lowest plasmon is taken as the first energy at which ε₁ rises through zero with an ε₂ under 2, or under 5 if that zero is sharp."], "structure": {"cell": {"a": 8.925, "b": 4.181, "c": 6.669, "beta": 101.39}, "sites": [["Mg", "4i", 0.2925, 0, 0.843], ["Ag", "2a", 0, 0, 0], ["Ag", "4i", 0.1377, 0, 0.4295], ["Au", "4i", 0.414, 0, 0.2667]], "relaxed_in": "r²SCAN", "starting_structure": "a calculated one from the Alexandria database"}, "values": {"unscreened_plasma_energy_of_free_electrons_eV": 7.14, "least_unscreened_plasma_energy_over_polarisations_eV": 6.81, "polarisation_of_plasmon_and_onset": "none, as they are those of the mean ε", "lowest_plasmon_eV": null, "interband_onset_eV": null, "reflectance_percent": {"450 nm": 68, "550 nm": 81, "633 nm": 86, "650 nm": 86}, "permittivity_at_633_nm": {"ε1": -20, "ε2": 7.7}, "interband_ε2": {"0.5 eV": 89, "0.75 eV": 83, "1 eV": 42, "1.25 eV": 22, "1.5 eV": 15, "2 eV": 6.7, "3 eV": 4.9, "5 eV": 3.7}, "plasmonic_quality_−ε1/ε2_at_633_nm": 2.6, "colour_CIELAB": {"L*": 92, "a*": 0, "b*": 10, "C*": 10}, "sunlight_absorbed_by_an_opaque_piece_percent": 17, "daylight_through_a_10_nm_film_percent": 39, "width_of_hyperbolic_range_eV": 0.0, "absorption_of_a_small_sphere_in_water_um2_per_um3": {"400 to 700 nm": 22, "700 to 1350 nm": 1.7}, "mean_interband_ε2_from_800_to_2500_nm": 49}, "ground_state": {"method": "r²SCAN", "program": "dft", "energy_above_hull_meV_per_atom": 58, "magnetic_order": "none"}, "notes_on_the_results": {"notes": ["The free electrons' plasma energy is 7.14 eV (7.5 perpendicular to the bc plane, 7.1 along b and 6.8 along c). The mean ε₁ first rises through zero at 7.42 eV, but with an ε₂ of 2.1 that is too damped to count as a plasmon. With such a loss a zero counts only if its width is under a fifth of its energy, and this one's width is 6.22 eV. The mean ε has no plasmon up to 22 eV.", "Up to 8 eV, the mean ε₂ of the transitions between bands has local peaks of 96 at 0.6 eV and 4.6 at 4.2 eV. It is already over 1 at 0.3 eV, the lowest energy that is looked at, so no onset is given.", "At 633 nm, depending on the polarisation, the reflectance runs from 83 to 88%, a contrast of 4 points by the unrounded values.", "The absorption of a small sphere of it in water has no strong, clear peak between 0.5 and 5 eV, but rises to 113 μm² per μm³ by 5 eV. The sphere's plasmon needs ε₁ near −3.5 and a small ε₂.", "From 7.21 eV to 7.58 eV, ε₁ is negative for one polarisation and positive for another. But to count as hyperbolic it has to be larger in size than ε₂ in both, and no such range is 0.05 eV wide. Within that stretch it comes nearest at 7.38 eV, where ε is −0.11 + 2.1i at 43° from a and 0.10 + 2.1i along b."]}, "run_times": {"this_property": ["r²SCAN single point with independent-particle optics (7 atoms, 576 k-points, 96 bands, k·p interpolation between the k-points): 1.7 min on 4 vCPUs (AMD EPYC)."]}}